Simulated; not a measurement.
{"material": "Pm-3m TiIr₃(100) on P6₃/mmc PtSn(10-10)", "family": "joints between two conductors", "design": {"substrate": "PtSn", "film": "TiIr3", "fit": 1}, "method": "One abrupt interface between two stoichiometric slabs in vacuum, at 0 K, with the film strained to the substrate. Each crystal was relaxed beforehand in r²SCAN+rVV10 in VASP. The learned potential PET-MAD ranked its faces and endings, and with D3 chose the arrangement, and but for a ferromagnet set the film's thinning and inner displacements and each slab's far face, which DFT holds as they are. r²SCAN+rVV10 in our DFT code (PAW, 480 eV, dipole correction) relaxed up to 6 Å on each side of the interface, and the same atoms of each slab alone, for up to three pairs of endings. The values are those of the pair with the highest work of separation less what its two cuts cost in the potential.", "check_against_measurements": {"summary": "The works were compared with published values for 30 pairs. The 6 pairs of solid elements, whose values rest on estimated surface energies, were 0.27 J/m² off (root mean square), but the 24 of a metal on a carbide, nitride or boride, mostly measured as liquid drops and then raised by 28% (the median by which the solid metals' calculated surface energies exceed their liquids' measured surface tensions), were 1.3 J/m² too high on average, and their differences hardly beat predicting none (1.15 against 1.26 J/m²). The work functions of 41 faces, nearly all of elements, were 0.31 eV off, and 0.11 eV too low on average. Works between other compounds, and the distance, are unchecked. About a fifth of the library was added after this comparison: most of its magnets, ordered alloys and semimetals, every crystal of over 24 atoms, and those with Pr, Nd or a noble gas.", "properties": {"work of separation": {"bar": "missed, with an error in a change of 1.18 J/m², against a bar of 0.45 and 1.44 for predicting no change", "least_change_taken_as_resolved": "1.45 J/m²"}, "contact potential": {"bar": "missed, with an error in a change of 0.41 eV, against a bar of 0.30 and 0.82 for predicting no change", "least_change_taken_as_resolved": "0.45 eV"}}}, "known_limit": "Where a line on other endings gives only their values, their warnings weren't printed. Such an ending may have a field, charge in its bands, next to no gap or rearranged atoms, as about half of those in a test of junctions did.", "warnings": ["Nothing tests whether the two crystals would react, or whether this interface could be grown. Other faces, endings or oxygen contents can give very different values."], "substrate": {"formula": "PtSn", "space_group": "P6_3/mmc", "lattice_lengths_A": [4.128, 4.128, 5.466], "face": "(10-10)", "cells_in_the_ending": 1, "outer_planes_before_relaxing": "Sn, Pt₂ at 1.2 Å, Sn at 2.4 Å", "bare_work_function_eV": 4.54}, "film": {"formula": "TiIr3", "space_group": "Pm-3m", "lattice_lengths_A": [3.841, 3.841, 3.841], "face": "(100)", "cells_in_the_ending": 1, "outer_planes_before_relaxing": "Ir₂, TiIr at 1.9 Å", "bare_work_function_eV": 5.15}, "fit": "6 cells of TiIr₃(100) on 4 of PtSn(10-10), with [011] along [0001], in 90.3 Å² and 136 atoms; the film is strained by +1.3% and +0.6% in the plane and −0.8% along its normal", "values": {"work_of_separation_J_per_m2": 3.1, "shortest_distance_across_A": 2.59, "contact_potential_eV": 0.61}, "standard_errors": {"work_of_separation_J_per_m2": 0.05, "contact_potential_eV": 0.04}, "definitions": {"work_of_separation_J_per_m2": "The energy to part the interface into two relaxed slabs, with the film still strained.", "shortest_distance_across_A": "The shortest distance between an atom of the substrate and one of the film.", "contact_potential_eV": "The film's work function less the substrate's, on the bare faces that join.", "standard_errors": "Rough allowances for tied endings, a field in a slab or charge in r²SCAN's bands. They aren't statistical, and leave out the method's own error."}, "search": ["the learned potential PET-MAD, with D3's dispersion, relaxed 32 placings of 2 pairs of endings, and has a work of separation of 3.16 J/m² for this one", "PtSn ends, before relaxing and in one cell of its face, in Sn, Pt₂ at 1.2 Å, Sn at 2.4 Å", "TiIr₃ ends, before relaxing and in one cell of its face, in Ir₂, TiIr at 1.9 Å"], "other_endings": ["in the same DFT with TiIr₃ ending in TiIr, Ir₂ at 1.9 Å, which ranks 0.08 J/m² behind: contact potential +0.53 eV and work of separation 3.00 J/m²", "another pair of endings ties with the first, in this ranking or in the potential's alone, so its values could have come first"], "bonding": "shortest distance across 2.59 Å (Ir–Sn, the film's atom first); contacts within 1.17 times their covalent radii and 0.7 Å of both atoms' shortest: Ir–Sn 17.7 per nm² at 2.59–2.92 Å, Ir–Pt 13.3 per nm² at 2.89–3.01 Å", "structure": {"cell_A": [[0.0, 5.466, 0.0], [-16.512, 0.0, 0.0], [0.0, 0.0, 38.4]], "symbols": "Sn Pt Pt Sn Sn Pt Pt Sn Sn Pt Pt Sn Sn Pt Pt Sn Sn Pt Pt Sn Sn Pt Pt Sn Sn Pt Pt Sn Sn Pt Pt Sn Sn Pt Pt Sn Sn Pt Pt Sn Sn Pt Pt Sn Sn Pt Pt Sn Sn Pt Pt Sn Sn Pt Pt Sn Sn Pt Pt Sn Sn Pt Pt Sn Ti Ir Ir Ir Ti Ir Ir Ir Ti Ir Ir Ir Ti Ir Ir Ir Ti Ir Ir Ir Ti Ir Ir Ir Ti Ir Ir Ir Ti Ir Ir Ir Ti Ir Ir Ir Ti Ir Ir Ir Ti Ir Ir Ir Ti Ir Ir Ir Ti Ir Ir Ir Ti Ir Ir Ir Ti Ir Ir Ir Ti Ir Ir Ir Ti Ir Ir Ir Ti Ir Ir Ir", "substrate_atoms": 64, "positions_from_the_learned_potential_A": [[-12.39, 1.37, 7.25], [-10.32, 5.45, 8.31], [-10.32, 2.76, 8.3], [-8.26, 4.1, 9.44], [-10.32, 1.37, 10.64], [-12.39, 5.47, 11.82], [-12.38, 2.73, 11.82], [-10.32, 4.1, 13.0], [-12.38, 1.37, 14.19], [-10.36, 5.46, 15.37], [-10.36, 2.73, 15.37], [-8.26, 4.1, 16.39], [-10.47, 1.36, 17.75], [-12.39, 0.02, 19.13], [-12.39, 2.7, 19.14], [-10.13, 4.1, 19.78], [-8.26, 1.37, 7.25], [-6.2, 5.45, 8.31], [-6.2, 2.76, 8.3], [-4.13, 4.1, 9.44], [-6.19, 1.37, 10.64], [-8.26, 5.47, 11.82], [-8.26, 2.73, 11.82], [-6.19, 4.1, 13.0], [-8.26, 1.37, 14.19], [-6.15, 5.46, 15.36], [-6.15, 2.73, 15.36], [-4.13, 4.1, 16.72], [-6.05, 1.36, 17.74], [-8.26, 0.05, 18.65], [-8.26, 2.68, 18.65], [-6.4, 4.09, 19.8], [-4.13, 1.37, 7.25], [-2.07, 5.45, 8.31], [-2.07, 2.76, 8.3], [-0.0, 4.1, 9.44], [-2.06, 1.37, 10.64], [-4.13, 5.47, 11.82], [-4.13, 2.73, 11.82], [-2.06, 4.1, 13.0], [-4.13, 1.37, 14.19], [-2.11, 5.46, 15.36], [-2.11, 2.73, 15.37], [-0.0, 4.1, 16.39], [-2.22, 1.36, 17.74], [-4.14, 0.02, 19.14], [-4.14, 2.71, 19.14], [-1.87, 4.1, 19.8], [-0.0, 1.37, 7.25], [-14.45, 5.45, 8.31], [-14.45, 2.76, 8.3], [-12.39, 4.1, 9.44], [-14.45, 1.37, 10.64], [-0.0, 5.47, 11.82], [-0.0, 2.73, 11.82], [-14.45, 4.1, 13.0], [-16.51, 1.37, 14.19], [-14.41, 5.46, 15.36], [-14.41, 2.73, 15.37], [-12.39, 4.1, 16.72], [-14.31, 1.36, 17.75], [-0.01, 0.05, 18.65], [-0.01, 2.68, 18.65], [-14.65, 4.1, 19.79], [-6.88, 4.1, 31.05], [-6.88, 1.36, 31.15], [-5.51, 5.46, 29.28], [-8.26, 5.46, 29.28], [-6.89, 4.1, 27.3], [-6.88, 1.36, 27.36], [-5.53, 5.45, 25.45], [-8.26, 5.46, 25.44], [-6.91, 4.09, 23.43], [-6.91, 1.36, 23.51], [-5.45, 0.06, 21.74], [-8.26, 0.03, 21.6], [-12.39, 4.1, 31.05], [-12.38, 1.36, 31.15], [-11.01, 5.46, 29.28], [-13.76, 5.46, 29.28], [-12.39, 4.1, 27.3], [-12.39, 1.36, 27.36], [-10.99, 5.45, 25.47], [-13.78, 5.46, 25.47], [-12.39, 4.1, 23.56], [-12.39, 1.36, 23.64], [-11.07, 0.06, 21.75], [-13.7, 0.06, 21.75], [-9.64, 1.37, 31.05], [-9.63, 4.09, 31.15], [-8.26, 2.73, 29.28], [-11.01, 2.73, 29.28], [-9.64, 1.36, 27.3], [-9.64, 4.1, 27.36], [-8.26, 2.74, 25.44], [-10.99, 2.74, 25.46], [-9.61, 1.37, 23.52], [-9.62, 4.09, 23.46], [-8.26, 2.69, 21.6], [-11.07, 2.67, 21.75], [-1.38, 4.1, 31.05], [-1.37, 1.36, 31.15], [-0.0, 5.46, 29.28], [-2.75, 5.46, 29.28], [-1.38, 4.1, 27.3], [-1.38, 1.36, 27.36], [-0.01, 5.45, 25.44], [-2.74, 5.45, 25.45], [-1.36, 4.1, 23.43], [-1.36, 1.36, 23.51], [-0.0, 0.03, 21.6], [-2.81, 0.07, 21.74], [-15.14, 1.37, 31.05], [-15.14, 4.09, 31.15], [-13.76, 2.73, 29.28], [-0.0, 2.73, 29.28], [-15.14, 1.36, 27.3], [-15.14, 4.1, 27.36], [-13.78, 2.74, 25.46], [-0.0, 2.74, 25.44], [-15.17, 1.37, 23.51], [-15.15, 4.09, 23.46], [-13.7, 2.67, 21.75], [-0.0, 2.69, 21.6], [-4.13, 1.37, 31.05], [-4.13, 4.09, 31.15], [-2.75, 2.73, 29.28], [-5.5, 2.73, 29.28], [-4.14, 1.36, 27.3], [-4.13, 4.1, 27.36], [-2.74, 2.74, 25.46], [-5.52, 2.74, 25.46], [-4.13, 1.36, 23.69], [-4.13, 4.09, 23.54], [-2.81, 2.66, 21.74], [-5.44, 2.66, 21.74]], "relaxed_positions_A": [[-12.39, 1.37, 7.25], [-10.32, 5.45, 8.31], [-10.32, 2.76, 8.3], [-8.26, 4.1, 9.44], [-10.32, 1.37, 10.64], [-12.39, 5.47, 11.82], [-12.38, 2.73, 11.82], [-10.32, 4.1, 13.0], [-12.38, 1.37, 14.19], [-10.37, 5.47, 15.38], [-10.37, 2.73, 15.38], [-8.26, 4.1, 16.37], [-10.48, 1.36, 17.76], [-12.39, 0.03, 19.17], [-12.39, 2.7, 19.17], [-10.09, 4.1, 19.83], [-8.26, 1.37, 7.25], [-6.2, 5.45, 8.31], [-6.2, 2.76, 8.3], [-4.13, 4.1, 9.44], [-6.19, 1.37, 10.64], [-8.26, 5.47, 11.82], [-8.26, 2.73, 11.82], [-6.19, 4.1, 13.0], [-8.26, 1.37, 14.19], [-6.14, 5.47, 15.38], [-6.14, 2.73, 15.38], [-4.13, 4.1, 16.74], [-6.04, 1.36, 17.78], [-8.27, 0.05, 18.61], [-8.27, 2.68, 18.61], [-6.44, 4.1, 19.84], [-4.13, 1.37, 7.25], [-2.07, 5.45, 8.31], [-2.07, 2.76, 8.3], [-0.0, 4.1, 9.44], [-2.06, 1.37, 10.64], [-4.13, 5.47, 11.82], [-4.13, 2.73, 11.82], [-2.06, 4.1, 13.0], [-4.13, 1.37, 14.19], [-2.12, 5.47, 15.38], [-2.12, 2.73, 15.38], [0.0, 4.1, 16.37], [-2.23, 1.36, 17.78], [-4.13, 0.01, 19.18], [-4.13, 2.72, 19.18], [-1.82, 4.1, 19.84], [-0.0, 1.37, 7.25], [-14.45, 5.45, 8.31], [-14.45, 2.76, 8.3], [-12.39, 4.1, 9.44], [-14.45, 1.37, 10.64], [-0.0, 5.47, 11.82], [-0.0, 2.73, 11.82], [-14.45, 4.1, 13.0], [-16.51, 1.37, 14.19], [-14.4, 5.47, 15.38], [-14.4, 2.73, 15.38], [-12.38, 4.1, 16.73], [-14.3, 1.36, 17.76], [0.01, 0.05, 18.61], [0.01, 2.68, 18.61], [-14.69, 4.1, 19.83], [-6.88, 4.1, 31.06], [-6.88, 1.36, 31.17], [-5.5, 5.46, 29.29], [-8.25, 5.46, 29.29], [-6.89, 4.1, 27.32], [-6.88, 1.36, 27.38], [-5.52, 5.46, 25.48], [-8.26, 5.46, 25.47], [-6.92, 4.1, 23.48], [-6.9, 1.36, 23.52], [-5.45, 0.05, 21.76], [-8.26, 0.03, 21.62], [-12.39, 4.1, 31.06], [-12.38, 1.36, 31.17], [-11.01, 5.46, 29.29], [-13.76, 5.46, 29.29], [-12.39, 4.1, 27.32], [-12.39, 1.36, 27.38], [-10.99, 5.46, 25.48], [-13.78, 5.46, 25.48], [-12.39, 4.1, 23.57], [-12.39, 1.36, 23.64], [-11.07, 0.04, 21.78], [-13.71, 0.04, 21.78], [-9.63, 1.37, 31.06], [-9.63, 4.09, 31.17], [-8.26, 2.73, 29.29], [-11.01, 2.73, 29.29], [-9.64, 1.36, 27.32], [-9.63, 4.1, 27.38], [-8.26, 2.73, 25.47], [-10.99, 2.74, 25.48], [-9.62, 1.36, 23.54], [-9.61, 4.1, 23.5], [-8.26, 2.7, 21.62], [-11.07, 2.68, 21.78], [-1.38, 4.1, 31.06], [-1.37, 1.36, 31.17], [-0.0, 5.46, 29.29], [-2.75, 5.46, 29.29], [-1.38, 4.1, 27.32], [-1.38, 1.36, 27.38], [-0.01, 5.46, 25.47], [-2.75, 5.46, 25.48], [-1.35, 4.1, 23.48], [-1.36, 1.36, 23.52], [0.0, 0.03, 21.62], [-2.81, 0.06, 21.76], [-15.14, 1.37, 31.06], [-15.13, 4.09, 31.17], [-13.76, 2.73, 29.29], [0.0, 2.73, 29.29], [-15.14, 1.36, 27.32], [-15.14, 4.1, 27.38], [-13.78, 2.74, 25.48], [-0.01, 2.73, 25.47], [-15.16, 1.36, 23.54], [-15.17, 4.1, 23.5], [-13.71, 2.68, 21.78], [0.0, 2.7, 21.62], [-4.13, 1.37, 31.06], [-4.12, 4.09, 31.17], [-2.75, 2.73, 29.29], [-5.5, 2.73, 29.29], [-4.13, 1.36, 27.32], [-4.13, 4.1, 27.38], [-2.75, 2.73, 25.48], [-5.52, 2.73, 25.48], [-4.13, 1.36, 23.71], [-4.13, 4.1, 23.56], [-2.81, 2.67, 21.76], [-5.45, 2.67, 21.76]], "largest_force_eV_per_A": 0.014}, "run_times": ["structure search with the learned potential PET-MAD and D3 (136 atoms): 168 s on 16 vCPUs (AMD EPYC).", "r²SCAN+rVV10 relaxation of a slab in our DFT code, 5 runs (64 to 136 atoms): 88 to 892 s each on 16 vCPUs (AMD EPYC, Intel Xeon).", "r²SCAN+rVV10 single point of a slab in our DFT code, 5 runs (64 to 136 atoms): 27 to 392 s each on 16 vCPUs (AMD EPYC, Intel Xeon)."]}